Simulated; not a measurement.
{"series": "HBr splitting across Si–O in amorphous films", "what_changes": "the film", "about": "These values are gathered from the members' own records, and the series may have further members that aren't given here. A pair of members is compared in the methods that have both. The methods disagree on it if two put it in opposite orders, each by more than any stated margin, and it's otherwise too close to tell if one is within that margin. Signs are counted likewise. A percentage is null where the mean size is within the margin. Agreement between methods doesn't show that they're right.", "quantities": [{"quantity": "the lowest top over the free gas, in eV", "methods_and_checks": ["Plane-wave PAW DFT in VASP 6.6.1, at Γ, in periodic amorphous cells with no surface, which a learned potential quenched or annealed and DFT relaxed. The learned potential PET-MAD searched the bonds, and r²SCAN+rVV10 repeated a few. The other methods are single points at its structures. A molecule H–Y splits across a bond M–X, to give M–Y and X–H. It reacts, with no second one to help it, and energies have no zero-point term. A top is a path's highest saddle, and its barrier counts from the lowest minimum found before it, inside the film. A lowest value is among the few bonds that DFT repeated, and a typical one is a mean over about three near the potential's median. Energies over the free gas include the strain of making room in a cell of fixed volume, which a surface would spare, and which can outweigh the bonds' own energies in a dense film or for a large molecule. At a metal, Y usually ends among several cations, of which M is only one and needn't be the nearest, so a film's different bonds can give much the same products. In a silicate X may have no second Si, so that the reaction there cuts no bridge between two Si. These reactions missed our thin check against measurements: the lowest energies of reaction were about 1.1 eV (530%) too low, the measured ones lay between our lowest and typical ones, and one of three orders was wrong. In small molecules all four functionals put such tops about 0.2 eV (15%) under CCSD(T)'s, so their agreement doesn't bound the error. A typical value is also unsure by about 0.2 eV (11 to 27%), from the choice of bonds. In films with a metal, a harder search moved values by up to 0.4 eV (about half their size), and a large molecule's typical ones by far more."], "members": [{"member": "amorphous HfSiO₄", "note": "Of the 5 bonds studied, the molecule splits at another bond first at 2. M and X stay bonded. The path's stretches weren't all joined by saddles' own descents, so it may have a further hump.", "r²SCAN+rVV10": 0.28, "r²SCAN": 0.67, "rev-vdW-DF2": 0.44, "PBE0-D3(BJ)": 0.26}, {"member": "amorphous Hf₂Si₂O₅N₂", "note": "Of the 6 bonds studied, the molecule splits at another bond first at 2 and falls apart with no barrier once it's put there at 1. The lowest start with no barrier lies about 1.7 eV over the free gas, in r²SCAN+rVV10. M and X stay bonded.", "r²SCAN+rVV10": 0.82, "r²SCAN": 1.26, "rev-vdW-DF2": 0.99, "PBE0-D3(BJ)": 0.72}, {"member": "amorphous La₂Si₂O₇", "note": "Of the 6 bonds studied, the molecule splits at another bond first at 4.", "r²SCAN+rVV10": 1.22, "r²SCAN": 1.67, "rev-vdW-DF2": 1.26, "PBE0-D3(BJ)": 1.15}, {"member": "amorphous MgSiO₃", "note": "Of the 6 bonds studied, the molecule falls apart with no barrier once it's put there at 2 and splits at another bond first at 2. The lowest start with no barrier lies about 2.7 eV over the free gas, in r²SCAN+rVV10. By the potential, the molecule splits at another bond first at 7 of 24 random bonds, so it may have easier ways to react. The path's stretches weren't all joined by saddles' own descents, so it may have a further hump.", "r²SCAN+rVV10": 1.06, "r²SCAN": 1.46, "rev-vdW-DF2": 1.21, "PBE0-D3(BJ)": 0.95}, {"member": "amorphous SiOCN with 11% H", "r²SCAN+rVV10": 0.29, "r²SCAN": 0.64, "rev-vdW-DF2": 0.33, "PBE0-D3(BJ)": 0.28}, {"member": "amorphous SiO₂", "r²SCAN+rVV10": 0.57, "r²SCAN": 0.88, "rev-vdW-DF2": 0.59, "PBE0-D3(BJ)": 0.54}, {"member": "amorphous SiO₂ of ordinary density, built by bond switching", "note": "M and X stay bonded.", "r²SCAN+rVV10": 0.58, "r²SCAN": 0.94, "rev-vdW-DF2": 0.68, "PBE0-D3(BJ)": 0.59}, {"member": "amorphous SiO₂ with one OH group to six Si", "note": "The path's stretches weren't all joined by saddles' own descents, so it may have a further hump.", "r²SCAN+rVV10": 0.63, "r²SCAN": 0.94, "rev-vdW-DF2": 0.61, "PBE0-D3(BJ)": 0.6}, {"member": "amorphous SiOₓ with x = 1.75", "r²SCAN+rVV10": 0.3, "r²SCAN": 0.63, "rev-vdW-DF2": 0.31, "PBE0-D3(BJ)": 0.28}, {"member": "amorphous Si₂N₂O", "note": "M and X stay bonded.", "r²SCAN+rVV10": 0.47, "r²SCAN": 0.91, "rev-vdW-DF2": 0.56, "PBE0-D3(BJ)": 0.36}, {"member": "amorphous Si₄O₅N₂", "r²SCAN+rVV10": -0.08, "r²SCAN": 0.28, "rev-vdW-DF2": 0.0, "PBE0-D3(BJ)": -0.09}, {"member": "amorphous silicon oxycarbide with 9% C and no H", "r²SCAN+rVV10": -0.02, "r²SCAN": 0.26, "rev-vdW-DF2": -0.01, "PBE0-D3(BJ)": -0.04}, {"member": "borophosphosilicate glass with three B and two P to 14 Si", "note": "The path's own end is only 0.05 eV under its top, so the way on to the products' lowest form may pass higher.", "r²SCAN+rVV10": 0.71, "r²SCAN": 1.06, "rev-vdW-DF2": 0.65, "PBE0-D3(BJ)": 0.69}, {"member": "fluorosilicate glass (SiOF) with 7% F", "r²SCAN+rVV10": 0.95, "r²SCAN": 1.27, "rev-vdW-DF2": 0.88, "PBE0-D3(BJ)": 0.99}, {"member": "organosilicate glass (SiCOH) with CH₂ as a quarter of its bridges", "note": "M and X stay bonded.", "r²SCAN+rVV10": 0.8, "r²SCAN": 1.12, "rev-vdW-DF2": 0.75, "PBE0-D3(BJ)": 0.79}, {"member": "organosilicate glass (SiCOH) with one methyl group to each Si", "r²SCAN+rVV10": 0.77, "r²SCAN": 1.04, "rev-vdW-DF2": 0.69, "PBE0-D3(BJ)": 0.72}, {"member": "organosilicate glass (SiCOH) with one methyl group to three Si", "note": "M and X stay bonded.", "r²SCAN+rVV10": 0.66, "r²SCAN": 0.93, "rev-vdW-DF2": 0.69, "PBE0-D3(BJ)": 0.63}, {"member": "organosilicate glass (SiCOH) with two methyl groups to three Si", "r²SCAN+rVV10": 0.72, "r²SCAN": 1.01, "rev-vdW-DF2": 0.72, "PBE0-D3(BJ)": 0.7}, {"member": "phosphosilicate glass with one P to eight Si", "r²SCAN+rVV10": 0.54, "r²SCAN": 0.87, "rev-vdW-DF2": 0.61, "PBE0-D3(BJ)": 0.55}, {"member": "porous organosilicate glass (SiCOH) with two methyl groups to three Si", "r²SCAN+rVV10": 0.74, "r²SCAN": 0.96, "rev-vdW-DF2": 0.71, "PBE0-D3(BJ)": 0.77}], "agreement": {"margin": 0.1, "all methods": {"on_each_member's_sign": {"agree": 18, "disagree": 0, "too_close_to_tell": 2}, "on_each_pair's_order": {"agree": 126, "disagree": 1, "too_close_to_tell": 63}}, "r²SCAN against r²SCAN+rVV10": {"on_each_member's_sign": {"agree": 18, "disagree": 0, "too_close_to_tell": 2}, "on_each_pair's_order": {"agree": 142, "disagree": 0, "too_close_to_tell": 48}, "mean_difference": 0.34, "mean_absolute_difference_as_percent_of_the_mean_size": 55.6, "mean_absolute_difference_in_changes_between_members_as_percent_of_their_mean_size": 19.1}, "rev-vdW-DF2 against r²SCAN+rVV10": {"on_each_member's_sign": {"agree": 18, "disagree": 0, "too_close_to_tell": 2}, "on_each_pair's_order": {"agree": 137, "disagree": 1, "too_close_to_tell": 52}, "mean_difference": 0.033, "mean_absolute_difference_as_percent_of_the_mean_size": 10.5, "mean_absolute_difference_in_changes_between_members_as_percent_of_their_mean_size": 23.6}, "PBE0-D3(BJ) against r²SCAN+rVV10": {"on_each_member's_sign": {"agree": 18, "disagree": 0, "too_close_to_tell": 2}, "on_each_pair's_order": {"agree": 147, "disagree": 0, "too_close_to_tell": 43}, "mean_difference": -0.0285, "mean_absolute_difference_as_percent_of_the_mean_size": 6.1, "mean_absolute_difference_in_changes_between_members_as_percent_of_their_mean_size": 12.3}}}, {"quantity": "the barrier at the bond with the lowest top, in eV", "methods_and_checks": ["Plane-wave PAW DFT in VASP 6.6.1, at Γ, in periodic amorphous cells with no surface, which a learned potential quenched or annealed and DFT relaxed. The learned potential PET-MAD searched the bonds, and r²SCAN+rVV10 repeated a few. The other methods are single points at its structures. A molecule H–Y splits across a bond M–X, to give M–Y and X–H. It reacts, with no second one to help it, and energies have no zero-point term. A top is a path's highest saddle, and its barrier counts from the lowest minimum found before it, inside the film. A lowest value is among the few bonds that DFT repeated, and a typical one is a mean over about three near the potential's median. Energies over the free gas include the strain of making room in a cell of fixed volume, which a surface would spare, and which can outweigh the bonds' own energies in a dense film or for a large molecule. At a metal, Y usually ends among several cations, of which M is only one and needn't be the nearest, so a film's different bonds can give much the same products. In a silicate X may have no second Si, so that the reaction there cuts no bridge between two Si. These reactions missed our thin check against measurements: the lowest energies of reaction were about 1.1 eV (530%) too low, the measured ones lay between our lowest and typical ones, and one of three orders was wrong. In small molecules all four functionals put such tops about 0.2 eV (15%) under CCSD(T)'s, so their agreement doesn't bound the error. A typical value is also unsure by about 0.2 eV (11 to 27%), from the choice of bonds. In films with a metal, a harder search moved values by up to 0.4 eV (about half their size), and a large molecule's typical ones by far more."], "members": [{"member": "amorphous HfSiO₄", "note": "Of the 5 bonds studied, the molecule splits at another bond first at 2. It counts from a minimum at which the reaction has already begun. M and X stay bonded. The path's stretches weren't all joined by saddles' own descents, so it may have a further hump.", "r²SCAN+rVV10": 0.55, "r²SCAN": 0.55, "rev-vdW-DF2": 0.45, "PBE0-D3(BJ)": 0.57}, {"member": "amorphous Hf₂Si₂O₅N₂", "note": "Of the 6 bonds studied, the molecule splits at another bond first at 2 and falls apart with no barrier once it's put there at 1. M and X stay bonded.", "r²SCAN+rVV10": 0.41, "r²SCAN": 0.42, "rev-vdW-DF2": 0.45, "PBE0-D3(BJ)": 0.38}, {"member": "amorphous La₂Si₂O₇", "note": "Of the 6 bonds studied, the molecule splits at another bond first at 4. It counts from a minimum at which the reaction has already begun.", "r²SCAN+rVV10": 0.45, "r²SCAN": 0.45, "rev-vdW-DF2": 0.35, "PBE0-D3(BJ)": 0.41}, {"member": "amorphous MgSiO₃", "note": "Of the 6 bonds studied, the molecule falls apart with no barrier once it's put there at 2 and splits at another bond first at 2. By the potential, the molecule splits at another bond first at 7 of 24 random bonds, so it may have easier ways to react. The path's stretches weren't all joined by saddles' own descents, so it may have a further hump.", "r²SCAN+rVV10": 0.04, "r²SCAN": 0.04, "rev-vdW-DF2": 0.04, "PBE0-D3(BJ)": 0.04}, {"member": "amorphous SiOCN with 11% H", "r²SCAN+rVV10": 0.89, "r²SCAN": 0.92, "rev-vdW-DF2": 0.93, "PBE0-D3(BJ)": 0.93}, {"member": "amorphous SiO₂", "r²SCAN+rVV10": 0.9, "r²SCAN": 0.89, "rev-vdW-DF2": 0.84, "PBE0-D3(BJ)": 0.88}, {"member": "amorphous SiO₂ of ordinary density, built by bond switching", "note": "M and X stay bonded.", "r²SCAN+rVV10": 0.44, "r²SCAN": 0.44, "rev-vdW-DF2": 0.39, "PBE0-D3(BJ)": 0.45}, {"member": "amorphous SiO₂ with one OH group to six Si", "note": "The path's stretches weren't all joined by saddles' own descents, so it may have a further hump.", "r²SCAN+rVV10": 1.13, "r²SCAN": 1.13, "rev-vdW-DF2": 1.05, "PBE0-D3(BJ)": 1.11}, {"member": "amorphous SiOₓ with x = 1.75", "r²SCAN+rVV10": 0.48, "r²SCAN": 0.47, "rev-vdW-DF2": 0.38, "PBE0-D3(BJ)": 0.46}, {"member": "amorphous Si₂N₂O", "note": "M and X stay bonded.", "r²SCAN+rVV10": 0.23, "r²SCAN": 0.23, "rev-vdW-DF2": 0.26, "PBE0-D3(BJ)": 0.23}, {"member": "amorphous Si₄O₅N₂", "r²SCAN+rVV10": 0.35, "r²SCAN": 0.36, "rev-vdW-DF2": 0.38, "PBE0-D3(BJ)": 0.36}, {"member": "amorphous silicon oxycarbide with 9% C and no H", "r²SCAN+rVV10": 0.52, "r²SCAN": 0.51, "rev-vdW-DF2": 0.49, "PBE0-D3(BJ)": 0.52}, {"member": "borophosphosilicate glass with three B and two P to 14 Si", "note": "The path's own end is only 0.05 eV under its top, so the way on to the products' lowest form may pass higher.", "r²SCAN+rVV10": 1.05, "r²SCAN": 1.05, "rev-vdW-DF2": 0.88, "PBE0-D3(BJ)": 1.01}, {"member": "fluorosilicate glass (SiOF) with 7% F", "r²SCAN+rVV10": 1.33, "r²SCAN": 1.34, "rev-vdW-DF2": 1.22, "PBE0-D3(BJ)": 1.36}, {"member": "organosilicate glass (SiCOH) with CH₂ as a quarter of its bridges", "note": "M and X stay bonded.", "r²SCAN+rVV10": 1.26, "r²SCAN": 1.33, "rev-vdW-DF2": 1.21, "PBE0-D3(BJ)": 1.31}, {"member": "organosilicate glass (SiCOH) with one methyl group to each Si", "r²SCAN+rVV10": 1.26, "r²SCAN": 1.27, "rev-vdW-DF2": 1.19, "PBE0-D3(BJ)": 1.23}, {"member": "organosilicate glass (SiCOH) with one methyl group to three Si", "note": "M and X stay bonded.", "r²SCAN+rVV10": 1.1, "r²SCAN": 1.15, "rev-vdW-DF2": 1.16, "PBE0-D3(BJ)": 1.11}, {"member": "organosilicate glass (SiCOH) with two methyl groups to three Si", "r²SCAN+rVV10": 0.87, "r²SCAN": 0.86, "rev-vdW-DF2": 0.78, "PBE0-D3(BJ)": 0.84}, {"member": "phosphosilicate glass with one P to eight Si", "r²SCAN+rVV10": 0.87, "r²SCAN": 0.88, "rev-vdW-DF2": 0.84, "PBE0-D3(BJ)": 0.9}, {"member": "porous organosilicate glass (SiCOH) with two methyl groups to three Si", "r²SCAN+rVV10": 1.08, "r²SCAN": 1.13, "rev-vdW-DF2": 0.99, "PBE0-D3(BJ)": 1.13}], "agreement": {"margin": 0.1, "all methods": {"on_each_member's_sign": {"agree": 19, "disagree": 0, "too_close_to_tell": 1}, "on_each_pair's_order": {"agree": 145, "disagree": 0, "too_close_to_tell": 45}}, "r²SCAN against r²SCAN+rVV10": {"on_each_member's_sign": {"agree": 19, "disagree": 0, "too_close_to_tell": 1}, "on_each_pair's_order": {"agree": 159, "disagree": 0, "too_close_to_tell": 31}, "mean_difference": 0.0105, "mean_absolute_difference_as_percent_of_the_mean_size": 1.9, "mean_absolute_difference_in_changes_between_members_as_percent_of_their_mean_size": 5.1}, "rev-vdW-DF2 against r²SCAN+rVV10": {"on_each_member's_sign": {"agree": 19, "disagree": 0, "too_close_to_tell": 1}, "on_each_pair's_order": {"agree": 146, "disagree": 0, "too_close_to_tell": 44}, "mean_difference": -0.0465, "mean_absolute_difference_as_percent_of_the_mean_size": 8.7, "mean_absolute_difference_in_changes_between_members_as_percent_of_their_mean_size": 16.1}, "PBE0-D3(BJ) against r²SCAN+rVV10": {"on_each_member's_sign": {"agree": 19, "disagree": 0, "too_close_to_tell": 1}, "on_each_pair's_order": {"agree": 157, "disagree": 0, "too_close_to_tell": 33}, "mean_difference": 0.001, "mean_absolute_difference_as_percent_of_the_mean_size": 3.2, "mean_absolute_difference_in_changes_between_members_as_percent_of_their_mean_size": 7.6}}}, {"quantity": "the lowest energy of reaction, in eV", "methods_and_checks": ["Plane-wave PAW DFT in VASP 6.6.1, at Γ, in periodic amorphous cells with no surface, which a learned potential quenched or annealed and DFT relaxed. The learned potential PET-MAD searched the bonds, and r²SCAN+rVV10 repeated a few. The other methods are single points at its structures. A molecule H–Y splits across a bond M–X, to give M–Y and X–H. It reacts, with no second one to help it, and energies have no zero-point term. A top is a path's highest saddle, and its barrier counts from the lowest minimum found before it, inside the film. A lowest value is among the few bonds that DFT repeated, and a typical one is a mean over about three near the potential's median. Energies over the free gas include the strain of making room in a cell of fixed volume, which a surface would spare, and which can outweigh the bonds' own energies in a dense film or for a large molecule. At a metal, Y usually ends among several cations, of which M is only one and needn't be the nearest, so a film's different bonds can give much the same products. In a silicate X may have no second Si, so that the reaction there cuts no bridge between two Si. These reactions missed our thin check against measurements: the lowest energies of reaction were about 1.1 eV (530%) too low, the measured ones lay between our lowest and typical ones, and one of three orders was wrong. In small molecules all four functionals put such tops about 0.2 eV (15%) under CCSD(T)'s, so their agreement doesn't bound the error. A typical value is also unsure by about 0.2 eV (11 to 27%), from the choice of bonds. In films with a metal, a harder search moved values by up to 0.4 eV (about half their size), and a large molecule's typical ones by far more."], "members": [{"member": "amorphous HfSiO₄", "note": "M and X stay bonded.", "r²SCAN+rVV10": -0.48, "r²SCAN": -0.08, "rev-vdW-DF2": -0.31, "PBE0-D3(BJ)": -0.59}, {"member": "amorphous Hf₂Si₂O₅N₂", "note": "M and X stay bonded.", "r²SCAN+rVV10": -0.01, "r²SCAN": 0.44, "rev-vdW-DF2": 0.1, "PBE0-D3(BJ)": -0.13}, {"member": "amorphous La₂Si₂O₇", "r²SCAN+rVV10": -0.57, "r²SCAN": -0.15, "rev-vdW-DF2": -0.48, "PBE0-D3(BJ)": -0.61}, {"member": "amorphous MgSiO₃", "note": "M and X stay bonded.", "r²SCAN+rVV10": 0.47, "r²SCAN": 0.85, "rev-vdW-DF2": 0.65, "PBE0-D3(BJ)": 0.31}, {"member": "amorphous SiOCN with 11% H", "r²SCAN+rVV10": -0.36, "r²SCAN": -0.05, "rev-vdW-DF2": -0.09, "PBE0-D3(BJ)": -0.59}, {"member": "amorphous SiO₂", "r²SCAN+rVV10": -0.32, "r²SCAN": -0.01, "rev-vdW-DF2": -0.2, "PBE0-D3(BJ)": -0.43}, {"member": "amorphous SiO₂ of ordinary density, built by bond switching", "r²SCAN+rVV10": -0.12, "r²SCAN": 0.17, "rev-vdW-DF2": 0.03, "PBE0-D3(BJ)": -0.2}, {"member": "amorphous SiO₂ with one OH group to six Si", "r²SCAN+rVV10": -0.13, "r²SCAN": 0.2, "rev-vdW-DF2": -0.2, "PBE0-D3(BJ)": -0.15}, {"member": "amorphous SiOₓ with x = 1.75", "r²SCAN+rVV10": -0.45, "r²SCAN": -0.12, "rev-vdW-DF2": -0.33, "PBE0-D3(BJ)": -0.49}, {"member": "amorphous Si₂N₂O", "note": "M and X stay bonded.", "r²SCAN+rVV10": -0.16, "r²SCAN": 0.27, "rev-vdW-DF2": -0.09, "PBE0-D3(BJ)": -0.35}, {"member": "amorphous Si₄O₅N₂", "r²SCAN+rVV10": -0.47, "r²SCAN": -0.1, "rev-vdW-DF2": -0.43, "PBE0-D3(BJ)": -0.49}, {"member": "amorphous silicon oxycarbide with 9% C and no H", "r²SCAN+rVV10": -1.04, "r²SCAN": -0.78, "rev-vdW-DF2": -0.72, "PBE0-D3(BJ)": -1.24}, {"member": "borophosphosilicate glass with three B and two P to 14 Si", "r²SCAN+rVV10": -0.19, "r²SCAN": 0.15, "rev-vdW-DF2": -0.04, "PBE0-D3(BJ)": -0.22}, {"member": "fluorosilicate glass (SiOF) with 7% F", "r²SCAN+rVV10": -0.2, "r²SCAN": 0.09, "rev-vdW-DF2": -0.27, "PBE0-D3(BJ)": -0.22}, {"member": "organosilicate glass (SiCOH) with CH₂ as a quarter of its bridges", "r²SCAN+rVV10": -0.02, "r²SCAN": 0.26, "rev-vdW-DF2": -0.02, "PBE0-D3(BJ)": -0.07}, {"member": "organosilicate glass (SiCOH) with one methyl group to each Si", "r²SCAN+rVV10": -0.27, "r²SCAN": -0.02, "rev-vdW-DF2": -0.26, "PBE0-D3(BJ)": -0.32}, {"member": "organosilicate glass (SiCOH) with one methyl group to three Si", "r²SCAN+rVV10": -0.34, "r²SCAN": -0.13, "rev-vdW-DF2": -0.31, "PBE0-D3(BJ)": -0.44}, {"member": "organosilicate glass (SiCOH) with two methyl groups to three Si", "r²SCAN+rVV10": -0.2, "r²SCAN": 0.1, "rev-vdW-DF2": -0.18, "PBE0-D3(BJ)": -0.27}, {"member": "phosphosilicate glass with one P to eight Si", "r²SCAN+rVV10": -0.17, "r²SCAN": 0.13, "rev-vdW-DF2": -0.09, "PBE0-D3(BJ)": -0.22}, {"member": "porous organosilicate glass (SiCOH) with two methyl groups to three Si", "r²SCAN+rVV10": -0.18, "r²SCAN": -0.01, "rev-vdW-DF2": -0.21, "PBE0-D3(BJ)": -0.26}], "agreement": {"margin": 0.1, "all methods": {"on_each_member's_sign": {"agree": 5, "disagree": 6, "too_close_to_tell": 9}, "on_each_pair's_order": {"agree": 98, "disagree": 10, "too_close_to_tell": 82}}, "r²SCAN against r²SCAN+rVV10": {"on_each_member's_sign": {"agree": 5, "disagree": 5, "too_close_to_tell": 10}, "on_each_pair's_order": {"agree": 123, "disagree": 0, "too_close_to_tell": 67}, "mean_difference": 0.321, "mean_absolute_difference_as_percent_of_the_mean_size": 104.4, "mean_absolute_difference_in_changes_between_members_as_percent_of_their_mean_size": 27.7}, "rev-vdW-DF2 against r²SCAN+rVV10": {"on_each_member's_sign": {"agree": 13, "disagree": 0, "too_close_to_tell": 7}, "on_each_pair's_order": {"agree": 117, "disagree": 3, "too_close_to_tell": 70}, "mean_difference": 0.088, "mean_absolute_difference_as_percent_of_the_mean_size": 34.1, "mean_absolute_difference_in_changes_between_members_as_percent_of_their_mean_size": 39.3}, "PBE0-D3(BJ) against r²SCAN+rVV10": {"on_each_member's_sign": {"agree": 18, "disagree": 0, "too_close_to_tell": 2}, "on_each_pair's_order": {"agree": 127, "disagree": 0, "too_close_to_tell": 63}, "mean_difference": -0.0885, "mean_absolute_difference_as_percent_of_the_mean_size": 28.8, "mean_absolute_difference_in_changes_between_members_as_percent_of_their_mean_size": 23.8}}}, {"quantity": "a typical top over the free gas, in eV", "methods_and_checks": ["Plane-wave PAW DFT in VASP 6.6.1, at Γ, in periodic amorphous cells with no surface, which a learned potential quenched or annealed and DFT relaxed. The learned potential PET-MAD searched the bonds, and r²SCAN+rVV10 repeated a few. The other methods are single points at its structures. A molecule H–Y splits across a bond M–X, to give M–Y and X–H. It reacts, with no second one to help it, and energies have no zero-point term. A top is a path's highest saddle, and its barrier counts from the lowest minimum found before it, inside the film. A lowest value is among the few bonds that DFT repeated, and a typical one is a mean over about three near the potential's median. Energies over the free gas include the strain of making room in a cell of fixed volume, which a surface would spare, and which can outweigh the bonds' own energies in a dense film or for a large molecule. At a metal, Y usually ends among several cations, of which M is only one and needn't be the nearest, so a film's different bonds can give much the same products. In a silicate X may have no second Si, so that the reaction there cuts no bridge between two Si. These reactions missed our thin check against measurements: the lowest energies of reaction were about 1.1 eV (530%) too low, the measured ones lay between our lowest and typical ones, and one of three orders was wrong. In small molecules all four functionals put such tops about 0.2 eV (15%) under CCSD(T)'s, so their agreement doesn't bound the error. A typical value is also unsure by about 0.2 eV (11 to 27%), from the choice of bonds. In films with a metal, a harder search moved values by up to 0.4 eV (about half their size), and a large molecule's typical ones by far more."], "members": [{"member": "amorphous HfSiO₄", "note": "Of the 3 typical bonds studied, the molecule splits at another bond first at 2."}, {"member": "amorphous Hf₂Si₂O₅N₂", "note": "Of the 3 typical bonds studied, the molecule splits at another bond first at 1 and falls apart with no barrier once it's put there at 1."}, {"member": "amorphous La₂Si₂O₇", "note": "Of the 2 typical bonds studied, the molecule splits at another bond first at 1."}, {"member": "amorphous MgSiO₃", "note": "Of the 3 typical bonds studied, the molecule falls apart with no barrier once it's put there at 2 and splits at another bond first at 1."}, {"member": "amorphous SiOCN with 11% H", "note": "It's over 3 bonds. The potential found a path of this reaction's own at only 11 of 24 random bonds. M and X stay bonded at 2 of them. A doubt at one of them: The path's own end is only 0.18 eV under its top, so the way on to the products' lowest form may pass higher.", "r²SCAN+rVV10": 2.11, "r²SCAN": 2.48, "rev-vdW-DF2": 2.08, "PBE0-D3(BJ)": 1.99}, {"member": "amorphous SiO₂", "note": "It's over 3 bonds. M and X stay bonded at 1 of them.", "r²SCAN+rVV10": 1.65, "r²SCAN": 1.98, "rev-vdW-DF2": 1.65, "PBE0-D3(BJ)": 1.64}, {"member": "amorphous SiO₂ of ordinary density, built by bond switching", "note": "It's over 3 bonds. M and X stay bonded at 3 of them. A doubt at one of them: The path's stretches weren't all joined by saddles' own descents, so it may have a further hump.", "r²SCAN+rVV10": 1.97, "r²SCAN": 2.33, "rev-vdW-DF2": 2.04, "PBE0-D3(BJ)": 1.97}, {"member": "amorphous SiO₂ with one OH group to six Si", "note": "It's over 3 bonds. M and X stay bonded at 2 of them. A doubt at one of them: The path's own end is only 0.17 eV under its top, so the way on to the products' lowest form may pass higher.", "r²SCAN+rVV10": 1.78, "r²SCAN": 2.15, "rev-vdW-DF2": 1.72, "PBE0-D3(BJ)": 1.82}, {"member": "amorphous SiOₓ with x = 1.75", "note": "It's over 3 bonds. M and X stay bonded at 2 of them. A doubt at one of them: The path's own end is only 0.06 eV under its top, so the way on to the products' lowest form may pass higher.", "r²SCAN+rVV10": 1.56, "r²SCAN": 1.91, "rev-vdW-DF2": 1.54, "PBE0-D3(BJ)": 1.58}, {"member": "amorphous Si₂N₂O", "note": "It's over 3 bonds. The potential found a path of this reaction's own at only 9 of 24 random bonds. M and X stay bonded at 1 of them.", "r²SCAN+rVV10": 3.55, "r²SCAN": 3.99, "rev-vdW-DF2": 3.41, "PBE0-D3(BJ)": 3.26}, {"member": "amorphous Si₄O₅N₂", "note": "It's over 3 bonds. M and X stay bonded at 2 of them.", "r²SCAN+rVV10": 2.21, "r²SCAN": 2.61, "rev-vdW-DF2": 2.19, "PBE0-D3(BJ)": 2.14}, {"member": "amorphous silicon oxycarbide with 9% C and no H", "note": "It's over 3 bonds. M and X stay bonded at 2 of them.", "r²SCAN+rVV10": 1.87, "r²SCAN": 2.23, "rev-vdW-DF2": 1.9, "PBE0-D3(BJ)": 1.76}, {"member": "borophosphosilicate glass with three B and two P to 14 Si", "note": "It's over 3 bonds. M and X stay bonded at 1 of them.", "r²SCAN+rVV10": 1.69, "r²SCAN": 2.04, "rev-vdW-DF2": 1.72, "PBE0-D3(BJ)": 1.72}, {"member": "fluorosilicate glass (SiOF) with 7% F", "note": "It's over 3 bonds. M and X stay bonded at 1 of them.", "r²SCAN+rVV10": 1.66, "r²SCAN": 2.0, "rev-vdW-DF2": 1.62, "PBE0-D3(BJ)": 1.72}, {"member": "organosilicate glass (SiCOH) with CH₂ as a quarter of its bridges", "note": "It's over 3 bonds. M and X stay bonded at 3 of them.", "r²SCAN+rVV10": 1.5, "r²SCAN": 1.82, "rev-vdW-DF2": 1.52, "PBE0-D3(BJ)": 1.48}, {"member": "organosilicate glass (SiCOH) with one methyl group to each Si", "note": "It's over 3 bonds.", "r²SCAN+rVV10": 1.19, "r²SCAN": 1.5, "rev-vdW-DF2": 1.15, "PBE0-D3(BJ)": 1.19}, {"member": "organosilicate glass (SiCOH) with one methyl group to three Si", "note": "It's over 3 bonds. M and X stay bonded at 2 of them. A doubt at one of them: The path's own end is only 0.01 eV under its top, so the way on to the products' lowest form may pass higher.", "r²SCAN+rVV10": 1.52, "r²SCAN": 1.81, "rev-vdW-DF2": 1.49, "PBE0-D3(BJ)": 1.5}, {"member": "organosilicate glass (SiCOH) with two methyl groups to three Si", "note": "It's over 3 bonds.", "r²SCAN+rVV10": 1.25, "r²SCAN": 1.56, "rev-vdW-DF2": 1.21, "PBE0-D3(BJ)": 1.25}, {"member": "phosphosilicate glass with one P to eight Si", "note": "It's over 3 bonds. M and X stay bonded at 1 of them.", "r²SCAN+rVV10": 1.83, "r²SCAN": 2.19, "rev-vdW-DF2": 1.77, "PBE0-D3(BJ)": 1.87}, {"member": "porous organosilicate glass (SiCOH) with two methyl groups to three Si", "note": "It's over 3 bonds.", "r²SCAN+rVV10": 1.18, "r²SCAN": 1.4, "rev-vdW-DF2": 1.12, "PBE0-D3(BJ)": 1.16}], "agreement": {"margin": 0.1, "all methods": {"on_each_member's_sign": {"agree": 16, "disagree": 0}, "on_each_pair's_order": {"agree": 95, "disagree": 1, "too_close_to_tell": 24}}, "r²SCAN against r²SCAN+rVV10": {"on_each_member's_sign": {"agree": 16, "disagree": 0}, "on_each_pair's_order": {"agree": 103, "disagree": 0, "too_close_to_tell": 17}, "mean_difference": 0.343, "mean_absolute_difference_as_percent_of_the_mean_size": 19.2, "mean_absolute_difference_in_changes_between_members_as_percent_of_their_mean_size": 9.6}, "rev-vdW-DF2 against r²SCAN+rVV10": {"on_each_member's_sign": {"agree": 16, "disagree": 0}, "on_each_pair's_order": {"agree": 98, "disagree": 0, "too_close_to_tell": 22}, "mean_difference": -0.0244, "mean_absolute_difference_as_percent_of_the_mean_size": 2.4, "mean_absolute_difference_in_changes_between_members_as_percent_of_their_mean_size": 9.7}, "PBE0-D3(BJ) against r²SCAN+rVV10": {"on_each_member's_sign": {"agree": 16, "disagree": 0}, "on_each_pair's_order": {"agree": 98, "disagree": 0, "too_close_to_tell": 22}, "mean_difference": -0.0294, "mean_absolute_difference_as_percent_of_the_mean_size": 3.0, "mean_absolute_difference_in_changes_between_members_as_percent_of_their_mean_size": 15.5}}}, {"quantity": "a typical barrier, in eV", "methods_and_checks": ["Plane-wave PAW DFT in VASP 6.6.1, at Γ, in periodic amorphous cells with no surface, which a learned potential quenched or annealed and DFT relaxed. The learned potential PET-MAD searched the bonds, and r²SCAN+rVV10 repeated a few. The other methods are single points at its structures. A molecule H–Y splits across a bond M–X, to give M–Y and X–H. It reacts, with no second one to help it, and energies have no zero-point term. A top is a path's highest saddle, and its barrier counts from the lowest minimum found before it, inside the film. A lowest value is among the few bonds that DFT repeated, and a typical one is a mean over about three near the potential's median. Energies over the free gas include the strain of making room in a cell of fixed volume, which a surface would spare, and which can outweigh the bonds' own energies in a dense film or for a large molecule. At a metal, Y usually ends among several cations, of which M is only one and needn't be the nearest, so a film's different bonds can give much the same products. In a silicate X may have no second Si, so that the reaction there cuts no bridge between two Si. These reactions missed our thin check against measurements: the lowest energies of reaction were about 1.1 eV (530%) too low, the measured ones lay between our lowest and typical ones, and one of three orders was wrong. In small molecules all four functionals put such tops about 0.2 eV (15%) under CCSD(T)'s, so their agreement doesn't bound the error. A typical value is also unsure by about 0.2 eV (11 to 27%), from the choice of bonds. In films with a metal, a harder search moved values by up to 0.4 eV (about half their size), and a large molecule's typical ones by far more."], "members": [{"member": "amorphous HfSiO₄", "note": "Of the 3 typical bonds studied, the molecule splits at another bond first at 2."}, {"member": "amorphous Hf₂Si₂O₅N₂", "note": "Of the 3 typical bonds studied, the molecule splits at another bond first at 1 and falls apart with no barrier once it's put there at 1."}, {"member": "amorphous La₂Si₂O₇", "note": "Of the 2 typical bonds studied, the molecule splits at another bond first at 1."}, {"member": "amorphous MgSiO₃", "note": "Of the 3 typical bonds studied, the molecule falls apart with no barrier once it's put there at 2 and splits at another bond first at 1."}, {"member": "amorphous SiOCN with 11% H", "note": "It's over 3 bonds. The potential found a path of this reaction's own at only 11 of 24 random bonds. M and X stay bonded at 2 of them. A doubt at one of them: The path's own end is only 0.18 eV under its top, so the way on to the products' lowest form may pass higher.", "r²SCAN+rVV10": 2.14, "r²SCAN": 2.18, "rev-vdW-DF2": 2.06, "PBE0-D3(BJ)": 2.11}, {"member": "amorphous SiO₂", "note": "It's over 3 bonds. M and X stay bonded at 1 of them.", "r²SCAN+rVV10": 1.74, "r²SCAN": 1.74, "rev-vdW-DF2": 1.66, "PBE0-D3(BJ)": 1.72}, {"member": "amorphous SiO₂ of ordinary density, built by bond switching", "note": "It's over 3 bonds. M and X stay bonded at 3 of them. A doubt at one of them: The path's stretches weren't all joined by saddles' own descents, so it may have a further hump.", "r²SCAN+rVV10": 1.46, "r²SCAN": 1.47, "rev-vdW-DF2": 1.42, "PBE0-D3(BJ)": 1.46}, {"member": "amorphous SiO₂ with one OH group to six Si", "note": "It's over 3 bonds. M and X stay bonded at 2 of them. A doubt at one of them: The path's own end is only 0.17 eV under its top, so the way on to the products' lowest form may pass higher.", "r²SCAN+rVV10": 1.74, "r²SCAN": 1.76, "rev-vdW-DF2": 1.56, "PBE0-D3(BJ)": 1.76}, {"member": "amorphous SiOₓ with x = 1.75", "note": "It's over 3 bonds. M and X stay bonded at 2 of them. A doubt at one of them: The path's own end is only 0.06 eV under its top, so the way on to the products' lowest form may pass higher.", "r²SCAN+rVV10": 1.4, "r²SCAN": 1.41, "rev-vdW-DF2": 1.29, "PBE0-D3(BJ)": 1.42}, {"member": "amorphous Si₂N₂O", "note": "It's over 3 bonds. The potential found a path of this reaction's own at only 9 of 24 random bonds. M and X stay bonded at 1 of them.", "r²SCAN+rVV10": 1.41, "r²SCAN": 1.42, "rev-vdW-DF2": 1.3, "PBE0-D3(BJ)": 1.39}, {"member": "amorphous Si₄O₅N₂", "note": "It's over 3 bonds. M and X stay bonded at 2 of them.", "r²SCAN+rVV10": 0.87, "r²SCAN": 0.88, "rev-vdW-DF2": 0.81, "PBE0-D3(BJ)": 0.88}, {"member": "amorphous silicon oxycarbide with 9% C and no H", "note": "It's over 3 bonds. M and X stay bonded at 2 of them.", "r²SCAN+rVV10": 2.31, "r²SCAN": 2.36, "rev-vdW-DF2": 2.31, "PBE0-D3(BJ)": 2.25}, {"member": "borophosphosilicate glass with three B and two P to 14 Si", "note": "It's over 3 bonds. M and X stay bonded at 1 of them.", "r²SCAN+rVV10": 2.02, "r²SCAN": 2.06, "rev-vdW-DF2": 1.96, "PBE0-D3(BJ)": 2.05}, {"member": "fluorosilicate glass (SiOF) with 7% F", "note": "It's over 3 bonds. M and X stay bonded at 1 of them.", "r²SCAN+rVV10": 1.94, "r²SCAN": 1.96, "rev-vdW-DF2": 1.84, "PBE0-D3(BJ)": 1.96}, {"member": "organosilicate glass (SiCOH) with CH₂ as a quarter of its bridges", "note": "It's over 3 bonds. M and X stay bonded at 3 of them.", "r²SCAN+rVV10": 1.67, "r²SCAN": 1.71, "rev-vdW-DF2": 1.66, "PBE0-D3(BJ)": 1.69}, {"member": "organosilicate glass (SiCOH) with one methyl group to each Si", "note": "It's over 3 bonds.", "r²SCAN+rVV10": 1.37, "r²SCAN": 1.38, "rev-vdW-DF2": 1.26, "PBE0-D3(BJ)": 1.36}, {"member": "organosilicate glass (SiCOH) with one methyl group to three Si", "note": "It's over 3 bonds. M and X stay bonded at 2 of them. A doubt at one of them: The path's own end is only 0.01 eV under its top, so the way on to the products' lowest form may pass higher.", "r²SCAN+rVV10": 1.67, "r²SCAN": 1.69, "rev-vdW-DF2": 1.61, "PBE0-D3(BJ)": 1.65}, {"member": "organosilicate glass (SiCOH) with two methyl groups to three Si", "note": "It's over 3 bonds.", "r²SCAN+rVV10": 1.64, "r²SCAN": 1.69, "rev-vdW-DF2": 1.56, "PBE0-D3(BJ)": 1.65}, {"member": "phosphosilicate glass with one P to eight Si", "note": "It's over 3 bonds. M and X stay bonded at 1 of them.", "r²SCAN+rVV10": 1.71, "r²SCAN": 1.73, "rev-vdW-DF2": 1.57, "PBE0-D3(BJ)": 1.75}, {"member": "porous organosilicate glass (SiCOH) with two methyl groups to three Si", "note": "It's over 3 bonds.", "r²SCAN+rVV10": 1.53, "r²SCAN": 1.58, "rev-vdW-DF2": 1.47, "PBE0-D3(BJ)": 1.54}], "agreement": {"margin": 0.1, "all methods": {"on_each_member's_sign": {"agree": 16, "disagree": 0}, "on_each_pair's_order": {"agree": 93, "disagree": 0, "too_close_to_tell": 27}}, "r²SCAN against r²SCAN+rVV10": {"on_each_member's_sign": {"agree": 16, "disagree": 0}, "on_each_pair's_order": {"agree": 97, "disagree": 0, "too_close_to_tell": 23}, "mean_difference": 0.025, "mean_absolute_difference_as_percent_of_the_mean_size": 1.5, "mean_absolute_difference_in_changes_between_members_as_percent_of_their_mean_size": 5.0}, "rev-vdW-DF2 against r²SCAN+rVV10": {"on_each_member's_sign": {"agree": 16, "disagree": 0}, "on_each_pair's_order": {"agree": 93, "disagree": 0, "too_close_to_tell": 27}, "mean_difference": -0.08, "mean_absolute_difference_as_percent_of_the_mean_size": 4.8, "mean_absolute_difference_in_changes_between_members_as_percent_of_their_mean_size": 13.4}, "PBE0-D3(BJ) against r²SCAN+rVV10": {"on_each_member's_sign": {"agree": 16, "disagree": 0}, "on_each_pair's_order": {"agree": 96, "disagree": 0, "too_close_to_tell": 24}, "mean_difference": 0.00125, "mean_absolute_difference_as_percent_of_the_mean_size": 1.3, "mean_absolute_difference_in_changes_between_members_as_percent_of_their_mean_size": 7.6}}}, {"quantity": "a typical energy of reaction, in eV", "methods_and_checks": ["Plane-wave PAW DFT in VASP 6.6.1, at Γ, in periodic amorphous cells with no surface, which a learned potential quenched or annealed and DFT relaxed. The learned potential PET-MAD searched the bonds, and r²SCAN+rVV10 repeated a few. The other methods are single points at its structures. A molecule H–Y splits across a bond M–X, to give M–Y and X–H. It reacts, with no second one to help it, and energies have no zero-point term. A top is a path's highest saddle, and its barrier counts from the lowest minimum found before it, inside the film. A lowest value is among the few bonds that DFT repeated, and a typical one is a mean over about three near the potential's median. Energies over the free gas include the strain of making room in a cell of fixed volume, which a surface would spare, and which can outweigh the bonds' own energies in a dense film or for a large molecule. At a metal, Y usually ends among several cations, of which M is only one and needn't be the nearest, so a film's different bonds can give much the same products. In a silicate X may have no second Si, so that the reaction there cuts no bridge between two Si. These reactions missed our thin check against measurements: the lowest energies of reaction were about 1.1 eV (530%) too low, the measured ones lay between our lowest and typical ones, and one of three orders was wrong. In small molecules all four functionals put such tops about 0.2 eV (15%) under CCSD(T)'s, so their agreement doesn't bound the error. A typical value is also unsure by about 0.2 eV (11 to 27%), from the choice of bonds. In films with a metal, a harder search moved values by up to 0.4 eV (about half their size), and a large molecule's typical ones by far more."], "members": [{"member": "amorphous HfSiO₄", "note": "It's over 3 bonds. The potential found a path of this reaction's own at only 9 of 24 random bonds. M and X stay bonded at 1 of them.", "r²SCAN+rVV10": 1.02, "r²SCAN": 1.45, "rev-vdW-DF2": 1.05, "PBE0-D3(BJ)": 1.01}, {"member": "amorphous Hf₂Si₂O₅N₂", "note": "It's over 3 bonds. The potential found a path of this reaction's own at only 5 of 24 random bonds. M and X stay bonded at 2 of them.", "r²SCAN+rVV10": 0.94, "r²SCAN": 1.4, "rev-vdW-DF2": 1.03, "PBE0-D3(BJ)": 0.78}, {"member": "amorphous La₂Si₂O₇", "note": "It's over 2 bonds. The potential found a path of this reaction's own at only 1 of 24 random bonds.", "r²SCAN+rVV10": 0.9, "r²SCAN": 1.33, "rev-vdW-DF2": 0.97, "PBE0-D3(BJ)": 0.78}, {"member": "amorphous MgSiO₃", "note": "It's over 3 bonds. The potential found a path of this reaction's own at only 7 of 24 random bonds. M and X stay bonded at 1 of them. A doubt at one of them: With the gas taken from the path's start, the film relaxes to a form 0.11 eV over its first, so energies over the bare film may be too high by as much.", "r²SCAN+rVV10": 1.37, "r²SCAN": 1.76, "rev-vdW-DF2": 1.57, "PBE0-D3(BJ)": 1.13}, {"member": "amorphous SiOCN with 11% H", "note": "It's over 3 bonds. The potential found a path of this reaction's own at only 11 of 24 random bonds. M and X stay bonded at 2 of them.", "r²SCAN+rVV10": 1.58, "r²SCAN": 1.96, "rev-vdW-DF2": 1.54, "PBE0-D3(BJ)": 1.49}, {"member": "amorphous SiO₂", "note": "It's over 3 bonds. M and X stay bonded at 1 of them.", "r²SCAN+rVV10": 1.22, "r²SCAN": 1.55, "rev-vdW-DF2": 1.22, "PBE0-D3(BJ)": 1.18}, {"member": "amorphous SiO₂ of ordinary density, built by bond switching", "note": "It's over 3 bonds. M and X stay bonded at 3 of them.", "r²SCAN+rVV10": 1.45, "r²SCAN": 1.81, "rev-vdW-DF2": 1.49, "PBE0-D3(BJ)": 1.41}, {"member": "amorphous SiO₂ with one OH group to six Si", "note": "It's over 3 bonds. M and X stay bonded at 2 of them.", "r²SCAN+rVV10": 1.19, "r²SCAN": 1.55, "rev-vdW-DF2": 1.15, "PBE0-D3(BJ)": 1.18}, {"member": "amorphous SiOₓ with x = 1.75", "note": "It's over 3 bonds. M and X stay bonded at 2 of them.", "r²SCAN+rVV10": 1.31, "r²SCAN": 1.66, "rev-vdW-DF2": 1.24, "PBE0-D3(BJ)": 1.31}, {"member": "amorphous Si₂N₂O", "note": "It's over 3 bonds. The potential found a path of this reaction's own at only 9 of 24 random bonds. M and X stay bonded at 1 of them.", "r²SCAN+rVV10": 1.97, "r²SCAN": 2.41, "rev-vdW-DF2": 1.87, "PBE0-D3(BJ)": 1.69}, {"member": "amorphous Si₄O₅N₂", "note": "It's over 3 bonds. M and X stay bonded at 2 of them.", "r²SCAN+rVV10": 1.68, "r²SCAN": 2.08, "rev-vdW-DF2": 1.64, "PBE0-D3(BJ)": 1.58}, {"member": "amorphous silicon oxycarbide with 9% C and no H", "note": "It's over 3 bonds. M and X stay bonded at 2 of them.", "r²SCAN+rVV10": 1.32, "r²SCAN": 1.67, "rev-vdW-DF2": 1.44, "PBE0-D3(BJ)": 1.12}, {"member": "borophosphosilicate glass with three B and two P to 14 Si", "note": "It's over 3 bonds. M and X stay bonded at 1 of them.", "r²SCAN+rVV10": 1.11, "r²SCAN": 1.46, "rev-vdW-DF2": 1.09, "PBE0-D3(BJ)": 1.1}, {"member": "fluorosilicate glass (SiOF) with 7% F", "note": "It's over 3 bonds. M and X stay bonded at 1 of them.", "r²SCAN+rVV10": 1.11, "r²SCAN": 1.45, "rev-vdW-DF2": 1.09, "PBE0-D3(BJ)": 1.15}, {"member": "organosilicate glass (SiCOH) with CH₂ as a quarter of its bridges", "note": "It's over 3 bonds. M and X stay bonded at 3 of them.", "r²SCAN+rVV10": 1.07, "r²SCAN": 1.39, "rev-vdW-DF2": 1.05, "PBE0-D3(BJ)": 1.03}, {"member": "organosilicate glass (SiCOH) with one methyl group to each Si", "note": "It's over 3 bonds.", "r²SCAN+rVV10": 0.44, "r²SCAN": 0.73, "rev-vdW-DF2": 0.48, "PBE0-D3(BJ)": 0.42}, {"member": "organosilicate glass (SiCOH) with one methyl group to three Si", "note": "It's over 3 bonds. M and X stay bonded at 2 of them.", "r²SCAN+rVV10": 1.2, "r²SCAN": 1.49, "rev-vdW-DF2": 1.2, "PBE0-D3(BJ)": 1.16}, {"member": "organosilicate glass (SiCOH) with two methyl groups to three Si", "note": "It's over 3 bonds.", "r²SCAN+rVV10": 0.53, "r²SCAN": 0.84, "rev-vdW-DF2": 0.58, "PBE0-D3(BJ)": 0.49}, {"member": "phosphosilicate glass with one P to eight Si", "note": "It's over 3 bonds. M and X stay bonded at 1 of them.", "r²SCAN+rVV10": 1.05, "r²SCAN": 1.41, "rev-vdW-DF2": 1.04, "PBE0-D3(BJ)": 1.06}, {"member": "porous organosilicate glass (SiCOH) with two methyl groups to three Si", "note": "It's over 3 bonds.", "r²SCAN+rVV10": 0.29, "r²SCAN": 0.51, "rev-vdW-DF2": 0.32, "PBE0-D3(BJ)": 0.27}], "agreement": {"margin": 0.1, "all methods": {"on_each_member's_sign": {"agree": 20, "disagree": 0}, "on_each_pair's_order": {"agree": 126, "disagree": 2, "too_close_to_tell": 62}}, "r²SCAN against r²SCAN+rVV10": {"on_each_member's_sign": {"agree": 20, "disagree": 0}, "on_each_pair's_order": {"agree": 149, "disagree": 0, "too_close_to_tell": 41}, "mean_difference": 0.358, "mean_absolute_difference_as_percent_of_the_mean_size": 31.5, "mean_absolute_difference_in_changes_between_members_as_percent_of_their_mean_size": 14.6}, "rev-vdW-DF2 against r²SCAN+rVV10": {"on_each_member's_sign": {"agree": 20, "disagree": 0}, "on_each_pair's_order": {"agree": 147, "disagree": 0, "too_close_to_tell": 43}, "mean_difference": 0.0155, "mean_absolute_difference_as_percent_of_the_mean_size": 4.5, "mean_absolute_difference_in_changes_between_members_as_percent_of_their_mean_size": 17.0}, "PBE0-D3(BJ) against r²SCAN+rVV10": {"on_each_member's_sign": {"agree": 20, "disagree": 0}, "on_each_pair's_order": {"agree": 145, "disagree": 0, "too_close_to_tell": 45}, "mean_difference": -0.0705, "mean_absolute_difference_as_percent_of_the_mean_size": 6.6, "mean_absolute_difference_in_changes_between_members_as_percent_of_their_mean_size": 20.7}}}]}